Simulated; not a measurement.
{"formula": "Nb2RhAu", "space_group": "P4/mmm", "property": "relaxed structure and formation energy", "method": {"name": "r²SCAN", "program": "our DFT code", "known_error": "On alloys and other crystals with few anions or none in our tests, it missed measured formation enthalpies by 0.05 eV per atom and volumes by 1.5% on average. Its competing phases and elements may have used any of our builds. Put on one zero, their energies agreed within 0.13 meV per atom in nine of ten, but about one magnetic run in fifty ended in another state."}, "notes": ["A learned potential took the relaxation's first steps, and DFT finished it. No distortion of lower symmetry was looked for, except any that an order of spins or orbitals brings, so the crystal may be unstable against one.", "The values with spin–orbit coupling rest on a further run, with no atom moved. All the others leave it out. In our tests on six compounds, our DFT code and VASP differed by 0.01 eV per atom on average in the coupling's effect on the formation energy.", "The hull is built from a list of measured and predicted phases of these elements, in the same method. Most of those were relaxed by a learned potential and then loosely by DFT, which in a few left the potential's cell as it was.", "In our tests the cohesive energies of 22 transition metals missed by 0.4 eV per atom on average, and a compound carries its elements' errors in proportion.", "The states at the Fermi level are averaged over about 0.1 eV.", "The formation energy is relative to bcc Nb, fcc Rh and fcc Au.", "Our list of phases has no other structure of this formula, so none was compared."], "structure": {"cell": {"a": 3.979, "c": 4.122}, "sites": [["Nb", "2e", 0, 0.5, 0.5], ["Rh", "1a", 0, 0, 0], ["Au", "1c", 0.5, 0.5, 0]], "relaxed_in": "r²SCAN", "before_relaxation": {"source": "a calculated one from the Alexandria database", "space_group": "P4/mmm", "cell": {"a": 4.014, "c": 4.154}, "sites": [["Nb", "2e", 0, 0.5, 0.5], ["Rh", "1a", 0, 0, 0], ["Au", "1c", 0.5, 0.5, 0]]}}, "values": {"formation_energy_eV_per_atom": -0.322, "energy_above_hull_meV_per_atom": 1, "cohesive_energy_eV_per_atom": 5.75, "band_gap_eV": 0.0, "states_at_fermi_level_per_eV_per_atom": 0.63, "unenhanced_sommerfeld_coefficient_mJ_per_K2_per_mol_of_atoms": 1.48, "density_g_per_cm3": 12.36, "volume_Å3_per_atom": 16.32, "magnetic_order": "none", "formation_energy_with_spin_orbit_eV_per_atom": -0.348, "band_gap_with_spin_orbit_eV": 0.0, "states_at_fermi_level_with_spin_orbit_per_eV_per_atom": 0.63, "dimensions_of_bonding": 3, "is_polar": false, "nearest_neighbours_Å": {"Nb–Nb": 2.81, "Rh–Au": 2.81}, "neighbours": {"Nb": "4 Nb at 2.81 Å, 4 Rh at 2.86 Å and 4 Au at 2.86 Å [cuboctahedron]", "Rh": "4 Au at 2.81 Å and 8 Nb at 2.86 Å [cuboctahedron]", "Au": "4 Rh at 2.81 Å and 8 Nb at 2.86 Å [cuboctahedron]"}, "shortest_distances_of_other_pairs_Å": {"Rh–Rh": 3.98, "Au–Au": 3.98}, "lowest_mixture_of_other_formulas": [{"formula": "Nb3Au2", "space_group": "I4/mmm", "share_of_atoms": 0.625, "formation_energy_eV_per_atom": -0.193, "structure_is_from": "the Materials Project"}, {"formula": "NbRh3", "space_group": "P6_3/mmc", "share_of_atoms": 0.25, "formation_energy_eV_per_atom": -0.582, "structure_is_from": "the Materials Project"}, {"formula": "NbRh", "space_group": "P4/mmm", "share_of_atoms": 0.125, "formation_energy_eV_per_atom": -0.452, "structure_is_from": "the Materials Project"}], "energy_above_that_mixture_meV_per_atom": 1}, "notes_on_the_results": {"notes": ["No lower state came from starting with parallel or opposed spins."]}, "run_times": {"relaxation_and_ground_state": ["The learned potential PET-MAD, first guess at the structure, which DFT may not use (4 atoms): 16 s on 4 vCPUs (AMD EPYC).", "Our DFT code, r²SCAN single point, 11 runs: from 5 s (4 atoms, 490 k-points, light settings) to 18 s (8 atoms, 250 k-points, spin-polarised, light settings) on 4 vCPUs (AMD EPYC), summing to 1.7 min.", "Our DFT code, r²SCAN relaxation (4 atoms, 588 k-points, 6 steps): 12 s on 4 vCPUs (AMD EPYC).", "Our DFT code, r²SCAN relaxation (4 atoms, 3,168 k-points, 5 steps): 12 s on 16 vCPUs (AMD EPYC).", "Our DFT code, r²SCAN single point with band energies (4 atoms, 686 k-points, bands at 292 k-points): 12 s on 4 vCPUs (AMD EPYC).", "Our DFT code, r²SCAN single point with density of states (4 atoms, 2,000 k-points): 14 s on 4 vCPUs (AMD EPYC).", "Our DFT code, r²SCAN+SOC single point with density of states (4 atoms, 2,000 k-points): 9 s on 16 vCPUs (AMD EPYC).", "Together these used 16 vCPU-minutes."]}}